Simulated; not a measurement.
{"formula": "Co3Te2Se2", "space_group": "C2/m", "property": "band gap", "method": {"name": "HSE06, without phonons or spin–orbit coupling", "program": "dft", "known_error": "In our tests HSE06 left no gap in two magnets that are measured to have one of about 1 eV or more."}, "notes": ["The calculation keeps the crystal's symmetry, so it could miss a gap that needs orbitals or charges to order, or atoms to pair.", "The remaining notes are on the crystal's structure and ground state.", "Without a U, r²SCAN can turn an insulating sulfide or selenide with moments into a metal, as r²SCAN did GaV₄S₈ in our tests, though most such metals had no gap in HSE06 either.", "r²SCAN can give a metal moments that are too large, or that the real one lacks, and can choose the wrong order."], "structure": {"cell": {"a": 12.206, "b": 3.792, "c": 6.382, "beta": 117.79}, "sites": [["Co", "2a", 0, 0, 0], ["Co", "4i", 0.2543, 0, 0.2308], ["Te", "4i", 0.3704, 0, 0.6928], ["Se", "4i", 0.1378, 0, 0.8155]], "relaxed_in": "r²SCAN", "starting_structure": "a calculated one from the Alexandria database"}, "values": {"band_gap_eV": 0.0}, "ground_state": {"method": "r²SCAN", "program": "dft", "energy_above_hull_meV_per_atom": 68, "band_gap_eV": 0.0, "band_gap_with_spin_orbit_eV": 0.0, "magnetic_order": "antiferromagnetic"}, "run_times": {"this_property": ["HSE06 single point with band energies (14 atoms, 72 k-points, bands at 10 k-points, spin-polarised): 2.1 min on 16 vCPUs (AMD EPYC).", "HSE06 single point with band energies (14 atoms, 72 k-points, bands at 10 k-points, spin-polarised): 63 s on 32 vCPUs (AMD EPYC).", "PBEsol+U single point, 6 runs (14 atoms, 12 k-points, spin-polarised): 9 to 11 s each on 4 vCPUs (AMD EPYC), summing to 60 s.", "PBEsol+U search for the lowest filling of the orbitals (14 atoms, 12 k-points, spin-polarised, light settings): 66 s on 4 vCPUs (AMD EPYC).", "Together these used 76 vCPU-minutes."]}}